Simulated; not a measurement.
{"formula": "K2Cu2NpSe4", "space_group": "C2/m", "property": "magnetic ordering temperature, exchange couplings and magnons", "method": {"name": "r²SCAN+rVV10 fit to collinear orders' energies, with a classical Monte Carlo", "program": "The DFT code and UppASD 6.0.2", "known_error": "Our tests had too few crystals with such spins to give its error."}, "notes": ["These values belong to the calculated collinear order, which may well not be the real one, and another order would have others.", "The couplings are from the energies of collinear orders, with the relaxed crystal held. 14 runs were made, in cells of up to 36 atoms. The k-meshes have 24 to 48 points.", "The Curie–Weiss temperature is much rougher than an ordering temperature, and can have the wrong sign where couplings compete.", "With the same couplings, quantum spins S would have mean-field and Curie–Weiss temperatures (S + 1)/S times as large as these classical ones.", "The remaining notes are on the crystal's structure and ground state.", "A partly filled 5f shell has several states in r²SCAN, and a calculation can end in one that is up to 0.1 eV per atom above the lowest, with another gap and another ranking of the magnetic orders.", "The ground state's moments on neptunium are the spins alone, without the orbital moments that spin–orbit coupling brings. The real moments on neptunium, and their order, may be quite different, or they may vanish.", "r²SCAN puts the filled 5f levels of neptunium too high and the empty ones too low, so the real gap may be much wider than r²SCAN's.", "r²SCAN+rVV10 can choose the wrong magnetic order, or give one to a crystal that really has none."], "caution": "Some of these results are doubtful; see the notes after them.", "structure": {"cell": {"a": 14.753, "b": 4.066, "c": 7.793, "beta": 109.86}, "sites": [["K", "4i", 0.1354, 0, 0.5627], ["Cu", "4i", 0.3174, 0, 0.0113], ["Np", "2a", 0, 0, 0], ["Se", "4i", 0.2011, 0, 0.1812], ["Se", "4i", 0.4788, 0, 0.2396]], "relaxed_in": "r²SCAN+rVV10", "starting_structure": "a calculated one from the Alexandria database"}, "values": {"neel_temperature_K": null}, "ground_state": {"method": "r²SCAN+rVV10", "program": "dft", "energy_above_hull_meV_per_atom": 0, "magnetic_order": "antiferromagnetic", "kind_of_order_is_decided_in_this_method": false}, "notes_on_the_results": {"notes": ["The fit is too poor for any of the figures below to be given as a value. Such a misfit comes from couplings of more than two spins, from orbitals that are filled differently in different orders, or from longer couplings than could be fitted.", "They are fitted to E = −Σ J e·e over pairs of unit vectors, so a positive J favours parallel spins. There are 4 couplings, out to 8.1 Å, which take in those of longer bonds. The fit misses the energies by 0.15 meV per spin, where those energies span 2.3 meV per spin. The spins are Np 3.0 μB, by the orders' net moments. Spin–orbit coupling is left out, and the functional describes the f moments of Np badly, so what follows may be far from the truth.", "The chief couplings in meV, each with the first atom's number of such neighbours and how their spins lie: Np–Np +0.18 (2 at 4.07 Å, parallel), −0.21 (4 at 7.65 Å, opposed), −0.22 (2 at 7.79 Å, parallel), −0.67 (2 at 8.13 Å, parallel).", "All of one atom's couplings add up to: Np −0.61 meV. In such a sum each counts as positive where it favours this order. In the model, parallel spins lie 0.82 meV per spin above this order, with the structure held.", "Cooled in UppASD, the model ends in a spiral or canted state, 1.5 meV per spin below this order. In that state the Np–Np pairs at 7.79 Å that are parallel in this order have a mean cosine of −1.00, and the Np–Np pairs at 8.13 Å that are parallel in this order have a mean cosine of −0.96.", "In a classical Monte Carlo (UppASD) the cooled state orders at 6.2 K, against 9.3 K in mean field. That state isn't the collinear order that was calculated. The Curie–Weiss temperature is −8.7 K for these classical spins.", "The remaining notes are on the crystal's structure and ground state.", "The magnetic order is undecided, since the lowest states are too close to rank with confidence.", "The gap depends on the order: in r²SCAN+rVV10 and on the same k-points, another state, with a net moment of 3.0 μB per formula unit, has a gap that is 0.10 eV narrower."]}, "run_times": {"this_property": ["r²SCAN+rVV10 single point, 14 runs (spin-polarised): from 52 s (18 atoms, 48 k-points) to 8.2 min (36 atoms, 36 k-points) on 16 vCPUs, summing to 39 min.", "UppASD, classical Heisenberg Monte Carlo temperature scan with the model's ground state (2 spins and 10 couplings per cell, supercells of some thousands of spins): 38 s on 16 vCPUs (AMD EPYC).", "Together these used 11 vCPU-hours."]}}